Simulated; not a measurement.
{"formula": "Sc2ZrN", "space_group": "Immm", "property": "surface energy and work function", "of": {"face": "(1 0 1)", "termination": "Sc, with ZrN at 1.09 Å beneath it as cut"}, "method": {"name": "r²SCAN on a slab", "program": "dft", "known_error": "In our r²SCAN tests, work functions were 0.2 eV too low on average and up to 0.7 (37 faces of 16 crystals), and five elements' mean surface energies within 21% of measurement; compounds' are untested."}, "notes": ["The surface stress is rough: in our test on one face of a metal, it went from 0.8 to 1.9 N/m with the mesh and the thickness.", "The cut breaks 21.2 Sc–Sc (3.04 to 3.40 Å), 17.0 Sc–Zr (3.16 Å), 8.5 Sc–N (2.24 Å) and 4.2 Zr–Zr (3.28 Å) bonds per nm², for the two new faces together.", "The slab is bare and stoichiometric. A learned potential (PET-OMat) chose its cut and starting positions, from which r²SCAN relaxed it. A reconstruction may have been missed, and no other thickness was tried."], "values": {"surface_energy_J_per_m2": 1.77, "work_function_eV": 2.86, "tensile_surface_stress_averaged_over_directions_N_per_m": 0.5, "outer_atoms_move_out_from_slab_middle_A": {"Sc": -0.2}}, "structure": {"cell": {"a": 3.282, "b": 4.475, "c": 9.999}, "sites": [["Sc", "4i", 0, 0, 0.3481], ["Zr", "2a", 0, 0, 0], ["N", "2d", 0.5, 0, 0.5]], "relaxed_in": "r²SCAN", "starting_structure": "a calculated one from the Alexandria database", "slab": {"atoms": 20, "thickness_A": 15.6, "surface_cell": {"a": 4.47, "b": 5.72, "gamma": 113.0}}}, "ground_state": {"method": "r²SCAN", "program": "dft", "energy_above_hull_meV_per_atom": 106, "magnetic_order": "none"}, "run_times": {"this_property": ["The learned potential PET-OMat, first guess at the structure, which DFT may not use (4 atoms): 8 s on 4 vCPUs (Intel Xeon).", "The learned potential PET-OMat, screening and relaxations of candidate slabs, 3 runs (at most 112 atoms): from 25 s (1 face) to 3.0 min (14 faces) on 16 vCPUs, summing to 3.9 min.", "r²SCAN relaxation in a fixed cell (12 atoms, 99 k-points, cell with vacuum, 5 steps): 23 s on 4 vCPUs (AMD EPYC 9R45).", "r²SCAN relaxation in a fixed cell, 3 runs (cell with vacuum): from 49 s (20 atoms, 81 k-points, 7 steps) to 84 s (32 atoms, 44 k-points, 7 steps) on 16 vCPUs (Intel Xeon), summing to 3.5 min.", "r²SCAN single point, 5 runs: from 37 s (8 atoms, 1,360 k-points) to 83 s (12 atoms, 221 k-points, cell with vacuum) on 4 vCPUs, summing to 5.1 min.", "r²SCAN single point, 3 runs (cell with vacuum): from 27 s (20 atoms, 169 k-points) to 1.8 min (32 atoms, 85 k-points) on 16 vCPUs, summing to 2.8 min.", "Together these used 3.1 vCPU-hours.", "These runs were for 4 cuts of its faces together."]}}